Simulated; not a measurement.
{"formula": "K2HF", "space_group": "R-3m", "property": "spin–orbit splittings at the band edges", "method": {"name": "r²SCAN with spin–orbit coupling", "program": "dft", "known_error": "In our tests on 11 semiconductors with no atom heavier than tellurium, r²SCAN's split-off energies were typically 5% under the measured ones (in Carrier and Wei, arXiv:cond-mat/0403409), while its gaps are usually too narrow, and its spin splittings have had only one test against measurement (Sakano et al., arXiv:1205.3005)."}, "notes": ["The bands, and so the gap, were made self-consistent with spin–orbit coupling, with no atom moved.", "The crystal has an inversion, which with time reversal keeps every level twofold, so no band's spins are split.", "Coordinates of k are in the reciprocal axes of the conventional cell.", "The remaining notes are on the crystal's structure and ground state.", "The gap in r²SCAN is typically 20 to 30% too narrow, by our tests."], "values": {"r²SCAN_gap_without_the_coupling_eV": 4.04, "r²SCAN_gap_with_the_coupling_eV": 4.04, "valence_top_at": "near k = (0.33, 0.33, 0.6)", "conduction_bottom_at": "zone-boundary point k = (0, 0, 1.5)", "valence_spin_splitting_meV": 0, "valence_spin_splitting_coefficient_α_eV_Å": 0, "conduction_spin_splitting_meV": 0, "conduction_spin_splitting_coefficient_α_eV_Å": 0}, "structure": {"cell": {"a": 3.861, "c": 18.922}, "sites": [["K", "6c", 0, 0, 0.2459], ["H", "3a", 0, 0, 0], ["F", "3b", 0, 0, 0.5]], "relaxed_in": "r²SCAN", "starting_structure": "a calculated one from the Alexandria database"}, "ground_state": {"method": "r²SCAN", "program": "dft", "energy_above_hull_meV_per_atom": 5, "magnetic_order": "none"}, "notes_on_the_results": {"notes": ["Without the coupling, neither edge is a threefold level that lies clear of the other bands, so no split-off energy is given."]}, "run_times": {"this_property": ["r²SCAN+SOC single point with band energies (4 atoms, 108 k-points, with a search for the band edges over many further k-points): 4 s on 4 vCPUs (AMD EPYC)."]}}